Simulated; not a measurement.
{"formula": "Zr2Ta4Sn3C3", "space_group": "C2/c", "property": "orbital make-up of the electronic states", "method": {"name": "r²SCAN, with Löwdin's projections of the states", "program": "our DFT code", "known_error": "In our tests on 61 crystals, our DFT code and VASP agreed within 0.05 eV on a centre and 1 point on a share nine times in ten, but another choice of orbitals often changes a share by 10 to 60% of itself, and typically moves a centre by 0.1 eV, or by 0.3 for an early metal's d and 0.7 for a metal's p."}, "notes": ["Our DFT code projects the states on free atoms' orbitals, made orthogonal by Löwdin's method, and our own script averages over energy, so counts and shares are approximate.", "A shell's centre is the mean energy of the middle 80% of its filled states, over all its element's atoms, and its marks are the means around their 10% and 90% points. Its count includes its share of the bonds, so a formally empty shell has one too.", "Energies are from the Fermi level, and states are counted down to −17 eV. A shell may have gaps between its marks, so its centre is a mean and needn't be a level. Weight in a distant band can pull a mark far out, and the centre too.", "Densities of states are of both spins, and are converged to about 5%, except beside narrow peaks and in dips. Those at the Fermi level are averaged over about 0.1 eV, so beside a steep edge they take in its tail.", "The rest of the states lies in shells that aren't named, such as most elements' outer s, or in no orbital, as between the atoms. Most metals' empty p shells aren't projected on, so their neighbours' counts and shares take in part of that weight.", "These states are calculated without spin–orbit coupling, which would split Sn 5p and Ta 5d.", "The remaining notes are on the crystal's structure and ground state.", "r²SCAN puts grey tin, the reference for Sn, about 0.1 eV per atom too far below white tin, the metal (against the real difference in Mehl et al., arXiv:2010.07168). So a metal's formation energy can be about 0.1 eV too high for each Sn atom, as our fit to measured intermetallics also finds, with a wide scatter. That changes its energy above the hull only where elemental Sn is a competing phase."], "values": {"filled_shells": {"Zr 4d": {"electrons_per_atom": 3.1, "centre_eV": -3.23, "lower_mark_eV": null, "upper_mark_eV": -0.5}, "Ta 5d": {"electrons_per_atom": 3.9, "centre_eV": -3.44, "lower_mark_eV": null, "upper_mark_eV": -0.5}, "Sn 5s": {"electrons_per_atom": 1.4, "centre_eV": -8.14, "lower_mark_eV": -10.7, "upper_mark_eV": -3.8}, "Sn 5p": {"electrons_per_atom": 2.8, "centre_eV": -3.82, "lower_mark_eV": null, "upper_mark_eV": -1.4}, "C 2p": {"electrons_per_atom": 3.3, "centre_eV": -4.73, "lower_mark_eV": -6.3, "upper_mark_eV": -3.3}}, "states_at_the_fermi_level_per_eV_per_atom": 0.51, "mean_states_per_eV_per_atom_in_ranges_from_the_fermi_level": {"−1.5 to 0 eV": 0.35, "−0.3 to 0 eV": 0.48, "0 to 0.3 eV": 0.46, "0 to 1.5 eV": 0.5}, "shares_at_the_fermi_level_percent": {"Ta 5d": 54, "Zr 4d": 24, "Sn 5p": 11, "C 2p": 4, "Sn 5s": 2, "the rest": 4}, "states_at_the_fermi_level_per_eV_per_atom_of_its_element": {"Zr 4d": 0.73, "Ta 5d": 0.83, "Sn 5s": 0.042, "Sn 5p": 0.23, "C 2p": 0.086}}, "structure": {"cell": {"a": 9.82, "b": 5.669, "c": 14.454, "beta": 103.3}, "sites": [["Zr", "8f", 0.0494, 0.0808, 0.907], ["Ta", "8f", 0.1108, 0.4108, 0.0803], ["Ta", "8f", 0.2255, 0.4203, 0.4196], ["Sn", "4e", 0, 0.5569, 0.25], ["Sn", "8f", 0.1803, 0.0951, 0.2514], ["C", "4c", 0.25, 0.25, 0], ["C", "8f", 0.0853, 0.2556, 0.5]], "relaxed_in": "r²SCAN", "starting_structure": "a calculated one from the Open Quantum Materials Database"}, "ground_state": {"method": "r²SCAN", "program": "our DFT code", "energy_above_hull_meV_per_atom": 83, "magnetic_order": "none"}, "notes_on_the_results": {"notes": ["Part of Zr 4d lies far down, among the s bands, which pull its lower mark down to −8.3 eV, so that isn't given as a value.", "Part of Ta 5d lies far down, among the s bands, which pull its lower mark down to −8.3 eV, so that isn't given as a value.", "Part of Sn 5p lies far down, among the s bands, which pull its lower mark down to −8.2 eV, so that isn't given as a value.", "Within 1.5 eV of the Fermi level the density of states, per eV and atom and averaged over about 0.1 eV, is highest (0.59) at the upper end of that range. Within 1.5 eV of the Fermi level it is lowest (0.23) at −1.30 eV."]}, "run_times": {"this_property": ["Our DFT code, r²SCAN single point with density of states (24 atoms, 8×8×8 k-mesh, 14×14×14 k-mesh for the density of states): 11 min on 16 vCPUs (Intel Xeon)."]}}